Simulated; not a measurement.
{"formula": "YHfRhIr", "space_group": "F-43m", "property": "optical response and colour of a metal", "method": {"name": "r²SCAN", "program": "dft", "known_error": "In our tests on 21 metals, its reflectance near 633 nm missed the measured one by 4 percentage points in the median, but by 19 to 28 in copper, TiN and AuAl₂, and in an earlier test by 38 in VN."}, "notes": ["The spectrum is that of independent particles, without local fields or spin–orbit coupling. The free electrons' damping isn't calculated, but taken as 0.1 eV. The transitions between bands are smeared by 0.1 eV, and their lifetimes, which would smooth peaks and dips, are left out.", "A reflectance is a flat surface's at normal incidence, and the colour is that of its mirror reflection in daylight. They and ε are means over polarisations. The film is free-standing and has that mean ε, and the sunlight is AM1.5G. The sphere is far smaller than the wavelength, and a value for a range is a mean over photon energy. The dip is the lowest clear local minimum from 390 to 750 nm, and its place is only rough.", "The lowest plasmon is taken as the first energy at which ε₁ rises through zero with an ε₂ under 2, or under 5 if that zero is sharp. The strongest peak of energy loss can lie far higher. Over 8 eV ε₁ often grazes zero, so the plasmon can be many eV wide, and another zero could have counted. Its energy hasn't been tested against measurement."], "structure": {"cell": {"a": 6.666}, "sites": [["Y", "4a", 0, 0, 0], ["Hf", "4b", 0.5, 0.5, 0.5], ["Rh", "4c", 0.25, 0.25, 0.25], ["Ir", "4d", 0.75, 0.75, 0.75]], "relaxed_in": "r²SCAN", "starting_structure": "a calculated one from the Alexandria database"}, "values": {"unscreened_plasma_energy_of_free_electrons_eV": 5.75, "lowest_plasmon_eV": 11.0, "interband_onset_eV": null, "reflectance_percent": {"450 nm": 32, "550 nm": 40, "633 nm": 55, "650 nm": 58}, "permittivity_at_633_nm": {"ε1": -5.0, "ε2": 10}, "dip_in_reflectance": {"wavelength_nm": 430, "reflectance_percent": 31}, "interband_ε2": {"0.5 eV": 64, "0.75 eV": 34, "1 eV": 27, "1.25 eV": 17, "1.5 eV": 16, "2 eV": 9.4, "3 eV": 7.8, "5 eV": 11}, "plasmonic_quality_−ε1/ε2_at_633_nm": 0.49, "colour_CIELAB": {"L*": 71, "a*": 8, "b*": 12, "C*": 14}, "sunlight_absorbed_by_an_opaque_piece_percent": 41, "daylight_through_a_10_nm_film_percent": 44, "absorption_of_a_small_sphere_in_water_um2_per_um3": {"400 to 700 nm": 21, "700 to 1350 nm": 6.3}, "mean_interband_ε2_from_800_to_2500_nm": 30}, "ground_state": {"method": "r²SCAN", "program": "dft", "energy_above_hull_meV_per_atom": 87, "magnetic_order": "none"}, "notes_on_the_results": {"notes": ["The mean ε₁ first rises through zero at 2.28 eV, but with an ε₂ of 8.6 that is too damped to count as a plasmon. The lowest zero that is sharp, or has little loss, is the plasmon at 11.00 eV.", "Up to 8 eV, the mean ε₂ of the transitions between bands has a local peak of 18 at 4.3 eV. It is already over 1 at 0.3 eV, the lowest energy that is looked at, so no onset is given. A clear window, in which it stays under 1 just above the plasmon, is looked for only where the plasmon lies under 5 eV.", "Between 0.5 and 5 eV, a small sphere of it in water absorbs with its most prominent peak at 2.16 eV, where its cross-section for each volume is 25 μm² per μm³ and ε is −1.5 + 8.8i. By 5 eV that cross-section has risen further, to 47. The sphere's plasmon needs ε₁ near −3.5 and a small ε₂."]}, "run_times": {"this_property": ["r²SCAN single point with independent-particle optics (4 atoms, 9×9×9 k-mesh, 80 bands, k·p interpolation between the k-points): 34 s on 4 vCPUs (AMD EPYC)."]}}